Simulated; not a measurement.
{"formula": "RbAlSe2", "space_group": "Fddd", "property": "phonon spectrum", "method": {"name": "harmonic phonons by finite displacements in r²SCAN+rVV10", "program": "The DFT code for the forces and phonopy 4.13 for the interpolation, with our own scripts for the force constants and sums", "known_error": "In our tests of r²SCAN on insulators without moments, the highest optical frequency at Γ, without any longitudinal shift, was typically 1.3% from the measured one (91 crystals) and the entropy at 298 K 1.2% (62), with nine in ten within about 6 and 4%, but one soft polar mode was 30% too low."}, "notes": ["The force constants are from frozen waves at 5 distinct wavevectors, on a superlattice that is at least 11 Å across.", "The LO–TO splitting is from Born charges and ε∞ found by perturbation theory with r²SCAN.", "The sums over the modes are given whether or not the crystal survives to each temperature, and leave out anharmonicity and thermal expansion.", "An instability between the calculated wavevectors could be missed, as could a weak one to a uniform strain.", "The Debye temperature is that of a Debye spectrum with the same mean frequency, and can lie far from the usual one, which rests on the sound waves.", "The dispersion's lines are in the reciprocal axes of the conventional cell, and run from Γ up to the wave that doubles the primitive cell. A point with * is interpolated, which is least sure for the lowest branches, and can make a real mode imaginary. At ζ = 0 the longitudinal modes have their shift for that direction.", "Wavevectors q are in the reciprocal axes of the conventional cell. After ≡ comes the shortest equivalent one.", "The remaining notes are on the crystal's structure and ground state.", "The gap in r²SCAN+rVV10 is typically 20 to 30% too narrow, by our tests."], "structure": {"origin_choice": 2, "cell": {"a": 5.961, "b": 13.725, "c": 24.114}, "sites": [["Rb", "16g", 0.125, 0.125, 0.3049], ["Al", "8a", 0.125, 0.125, 0.125], ["Al", "8b", 0.125, 0.125, 0.625], ["Se", "32h", 0.1238, 0.2783, 0.4294]], "relaxed_in": "r²SCAN+rVV10", "starting_structure": "a calculated one from the Open Quantum Materials Database"}, "values": {"has_imaginary_modes": false, "highest_frequency_cm-1": 456, "optical_frequencies_at_gamma_cm-1": [28, 28, 34, 40, 54, 55, 55, 58, 61, 63, 63, 66, 67, 68, 68, 71, 78, 91, 95, 102, 104, 107, 111, 114, 114, 116, 116, 174, 176, 185, 186, 214, 216, 293, 293, 301, 301, 325, 325, 392, 392, 400, 405, 443, 449], "frequencies_at_zone_boundary_cm-1": {"q = (0, 0, 1)": [12, 12, 24, 24, 37, 37, 38, 38, 56, 56, 58, 58, 60, 60, 64, 64, 70, 70, 86, 86, 93, 93, 103, 103, 112, 112, 114, 114, 114, 114, 175, 175, 186, 186, 215, 215, 293, 293, 301, 301, 325, 325, 396, 396, 405, 405, 447, 447], "q = (0, 1, 0)": [26, 26, 37, 37, 45, 45, 49, 49, 49, 49, 56, 56, 57, 57, 65, 65, 72, 72, 80, 80, 92, 92, 101, 101, 112, 112, 113, 113, 114, 114, 176, 176, 186, 186, 214, 214, 293, 293, 301, 301, 325, 325, 388, 388, 407, 407, 455, 455], "q = (1/2, 1/2, 1/2)": [33, 36, 39, 42, 48, 49, 50, 52, 53, 57, 59, 61, 62, 68, 70, 71, 75, 75, 77, 78, 82, 85, 88, 90, 114, 115, 118, 118, 128, 129, 134, 135, 207, 208, 208, 209, 303, 303, 305, 305, 388, 391, 392, 394, 404, 406, 412, 420], "q = (1, 0, 0) ≡ (0, 1, 1)": [34, 34, 34, 34, 38, 38, 47, 47, 54, 54, 56, 56, 60, 60, 64, 64, 75, 75, 77, 77, 92, 92, 101, 101, 109, 109, 112, 112, 116, 116, 176, 176, 186, 186, 214, 214, 293, 293, 301, 301, 325, 325, 387, 387, 406, 406, 456, 456]}, "dispersion_cm-1": {"(ζ, 0, 0)": {"ζ = 0": [0, 0, 0, 28, 28, 34, 41, 54, 55, 55, 58, 61, 63, 66, 67, 68, 68, 71, 75, 78, 91, 95, 102, 104, 107, 111, 114, 114, 116, 116, 174, 176, 185, 186, 214, 216, 293, 293, 301, 301, 325, 390, 392, 392, 400, 405, 443, 449], "ζ = 1/2*": [32, 33, 41, 44, 48, 49, 49, 51, 54, 56, 60, 60, 65, 66, 69, 70, 73, 75, 79, 79, 81, 85, 90, 90, 114, 116, 118, 119, 127, 129, 134, 134, 206, 206, 208, 209, 302, 302, 306, 306, 387, 390, 396, 399, 399, 405, 408, 424], "ζ = 1": [34, 34, 34, 34, 38, 38, 47, 47, 54, 54, 56, 56, 60, 60, 64, 64, 75, 75, 77, 77, 92, 92, 101, 101, 109, 109, 112, 112, 116, 116, 176, 176, 186, 186, 214, 214, 293, 293, 301, 301, 325, 325, 387, 387, 406, 406, 456, 456]}, "(0, ζ, 0)": {"ζ = 0": [0, 0, 0, 28, 28, 34, 40, 54, 55, 55, 58, 61, 63, 63, 66, 67, 68, 71, 78, 90, 91, 95, 102, 104, 107, 111, 114, 114, 116, 116, 174, 176, 185, 186, 214, 216, 293, 293, 301, 301, 325, 325, 392, 400, 405, 409, 443, 449], "ζ = 1/2*": [15, 17, 31, 34, 37, 38, 41, 48, 54, 54, 55, 58, 61, 63, 65, 65, 68, 73, 79, 87, 90, 95, 101, 103, 109, 111, 113, 114, 115, 115, 175, 176, 186, 186, 214, 215, 293, 293, 301, 301, 325, 325, 389, 397, 403, 408, 449, 453], "ζ = 1": [26, 26, 37, 37, 45, 45, 49, 49, 49, 49, 56, 56, 57, 57, 65, 65, 72, 72, 80, 80, 92, 92, 101, 101, 112, 112, 113, 113, 114, 114, 176, 176, 186, 186, 214, 214, 293, 293, 301, 301, 325, 325, 388, 388, 407, 407, 455, 455]}, "(0, 0, ζ)": {"ζ = 0": [0, 0, 0, 28, 28, 34, 40, 54, 55, 55, 58, 61, 63, 63, 66, 67, 68, 68, 78, 88, 91, 95, 102, 104, 107, 112, 114, 114, 116, 116, 174, 176, 185, 186, 214, 216, 293, 293, 301, 301, 325, 325, 392, 400, 405, 405, 443, 449], "ζ = 1/2*": [8, 8, 20, 26, 26, 35, 39, 53, 55, 56, 56, 58, 61, 64, 65, 65, 68, 70, 82, 87, 91, 95, 102, 104, 109, 112, 114, 114, 115, 115, 174, 176, 185, 186, 214, 216, 293, 293, 301, 301, 325, 325, 393, 399, 405, 405, 444, 449], "ζ = 1": [12, 12, 24, 24, 37, 37, 38, 38, 56, 56, 58, 58, 60, 60, 64, 64, 70, 70, 86, 86, 93, 93, 103, 103, 112, 112, 114, 114, 114, 114, 175, 175, 186, 186, 215, 215, 293, 293, 301, 301, 325, 325, 396, 396, 405, 405, 447, 447]}}, "density_of_states": {"bin_width_cm-1": 25, "percent_of_modes": [1, 13, 22, 15, 7, 6, 2, 3, 6, 0, 0, 3, 6, 2, 1, 7, 4, 3, 1]}, "mean_frequency_cm-1": 160, "mean_frequency_by_element_cm-1": {"Rb": 60, "Al": 323, "Se": 129}, "debye_temperature_of_the_mean_frequency_K": 307, "widest_gap_cm-1": 77, "branch_groups": [{"branches": 32, "range_cm-1": [0, 176], "kinetic_energy_percent": {"Se": 57, "Rb": 37}}, {"branches": 4, "range_cm-1": [185, 216], "kinetic_energy_percent": {"Se": 99}}, {"branches": 4, "range_cm-1": [293, 306], "kinetic_energy_percent": {"Al": 84, "Se": 16}}, {"branches": 8, "range_cm-1": [325, 456], "kinetic_energy_percent": {"Al": 84, "Se": 15}}], "zero_point_energy_meV_per_atom": 29.8, "vibrational_free_energy_meV_per_atom": {"50 K": 28, "100 K": 21, "200 K": -5, "298 K": -42, "600 K": -198, "1000 K": -463}, "vibrational_entropy_J_per_K_mol_atoms": {"50 K": 8.4, "100 K": 18.2, "200 K": 31.6, "298 K": 40.5, "600 K": 57.3, "1000 K": 69.8}, "isochoric_heat_capacity_J_per_K_mol_atoms": {"50 K": 11.4, "100 K": 16.9, "200 K": 21.5, "298 K": 23.2, "600 K": 24.5, "1000 K": 24.8}, "isochoric_specific_heat_at_298_K_J_per_g_K": 0.342, "mean_on_site_force_constant_N_per_m": {"Rb": 20, "Al": 186, "Se": 113}, "rms_displacement_along_one_axis_at_298_K_Å": {"Rb": 0.182, "Al": 0.133, "Se": 0.15}, "rms_displacement_along_one_axis_at_0_K_Å": {"Rb": 0.06, "Al": 0.054, "Se": 0.051}, "rms_displacement_by_axis_at_298_K_Å": {"Rb": {"a": 0.191, "b": 0.184, "c": 0.17}, "Al": {"a": 0.11, "b": 0.142, "c": 0.143}, "Se": {"a": 0.13, "b": 0.163, "c": 0.157}}}, "ground_state": {"method": "r²SCAN+rVV10", "program": "dft", "energy_above_hull_meV_per_atom": 24, "magnetic_order": "none"}, "notes_on_the_results": {"notes": ["The optical frequencies at Γ are without the shift of the longitudinal modes, which takes none above the highest.", "The zone's boundary is listed only where a wave doubles the cell. The softest mode there has 63% of its kinetic energy on Se, 27% on Rb and 11% on Al.", "The remaining notes are on the crystal's structure and ground state.", "The crystal lies 24 meV per atom above another structure of this formula, one from Alexandria in space group C2/c."]}, "run_times": {"this_property": ["r²SCAN+rVV10 single point (16 atoms, 40 k-points): 24 s on 4 vCPUs (Intel Xeon).", "r²SCAN+rVV10 single point, 59 runs: from 7 s (16 atoms, 40 k-points) to 1.7 min (32 atoms, 20 k-points) on 16 vCPUs, summing to 21 min.", "r²SCAN DFPT permittivity and Born charges with their ground state (16 atoms, 20 k-points, further k-points of its own for the field's response): 19 s on 16 vCPUs (AMD EPYC).", "phonopy, phonon spectrum and thermal properties from given force constants (16 atoms): 6 s on 4 vCPUs (AMD EPYC).", "phonopy, phonon density of states from given force constants (16 atoms): 4 s on 4 vCPUs (AMD EPYC).", "phonopy, phonon dispersion from given force constants (16 atoms): 2 s on 4 vCPUs (AMD EPYC).", "Together these used 5.8 vCPU-hours."]}}